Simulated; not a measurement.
{"formula": "ScB2", "space_group": "P6/mmm", "property": "relaxed structure and ground state", "method": {"name": "PBE", "program": "VASP 6.6.1", "in_general": "The crystal is relaxed with density functional theory in VASP, a plane-wave PAW code, using PBE, a GGA functional, with spin. DFT starts from a learned potential's guess (PET-MAD or PET-OMat) where that lies near the starting structure, and from the starting structure too where the guess goes far. A few collinear magnetic orders are tried wherever a moment survives, and the relaxation keeps the starting symmetry unless such an order lowers it. All this is at 0 K, for perfectly ordered crystals, without zero-point energy, spin–orbit coupling, a Hubbard U or long-range dispersion forces. VASP gives the energies, forces and stresses, and our own optimiser moves the atoms and the cell, with the stress corrected for the finite cutoff."}, "values": {"volume_Å3_per_atom": 10.04, "density_g_per_cm3": 3.67, "formation_energy_eV_per_atom": -0.843, "band_gap_eV": 0.0, "magnetic_order": "none"}, "structure": {"cell": {"a": 3.143, "c": 3.523}, "sites": [["Sc", "1a", 0, 0, 0], ["B", "2d", "1/3", "2/3", 0.5]], "relaxed_in": "PBE", "starting_structure": "a measured one from the Crystallography Open Database", "before_relaxation": {"space_group": "P6/mmm", "cell": {"a": 3.15, "c": 3.52}, "sites": [["Sc", "1a", 0, 0, 0], ["B", "2d", "1/3", "2/3", 0.5]]}}, "measured": ["Measured at an unlisted temperature: a = 3.150 Å and c = 3.520 Å (Inorganic Materials (USSR) 3, 1304, 1967; COD 1510831). The relaxed volume is 0.4% smaller."], "notes_on_the_results": {"notes": ["Relaxed ScB₂: space group P6/mmm, 3 atoms in the primitive cell, 10.04 Å³ per atom, 3.67 g/cm³", "Neighbours: Sc has 12 B at 2.53 Å and 8 Sc (6 at 3.14 and 2 at 3.52 Å). B has 3 B at 1.81 Å and 6 Sc at 2.53 Å.", "Formation energy: −0.843 eV per atom, from hcp Sc (space group P6_3/mmc) and α-rhombohedral B (space group R-3m).", "Magnetism: no moments. No lower state came from starting with parallel spins.", "Band gap (PBE): none, so it is a metal. The density of states at the Fermi level, averaged over about 0.1 eV, is 0.32 per eV per atom."]}, "run_times": {"this_calculation": ["VASP, PBE single point, 3 runs (3 atoms, light settings): from 10 s (900 k-points) to 12 s (180 k-points, spin-polarised) on 16 vCPUs (AMD EPYC), summing to 33 s.", "The learned potential PET-OMat, finite-difference Hessian to precondition DFT's relaxation, 2 runs (3 atoms): 10 s each on 4 vCPUs (AMD EPYC).", "VASP, PBE relaxation, 2 runs (3 atoms, 2 steps): 13 s (900 k-points) and 21 s (4,335 k-points) on 16 vCPUs.", "VASP, PBE single point with band energies (3 atoms, 1,617 k-points, bands at 288 k-points): 16 s on 16 vCPUs (AMD EPYC).", "Together these used 23 vCPU-minutes."]}}